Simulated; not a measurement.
{"formula": "RbNdMo2O8", "space_group": "Pbcn", "property": "point defect", "of": {"defect": "interstitial H"}, "method": {"name": "r²SCAN supercell at one k-point, searched from several starting structures in PBEsol, corrected for its size, and set against HSE06's band edges", "program": "VASP 6.6.1, with our DFT code for the band edges and the permittivity, and pydefect 0.10.1 for the correction"}, "notes": ["Charges from +1 to −1 were calculated, in a supercell of 96 atoms whose images lie 9.8 Å apart. There, at one mean-value k-point, away from Γ, VASP relaxed eleven defect structures with PBEsol, and then, with r²SCAN, the best at each charge that the defect held. A relaxation stops, often at its first step in the second functional, once it is predicted to gain under 4 meV more in the first or 8 meV in the second, and that gain is counted. One that runs out of steps may have up to 50 meV left. The size correction (after Kumagai and Oba) uses a static permittivity taken as 6.3 to 10.4 by axis. In our DFT code's perturbation theory with r²SCAN a polar vibration is too near zero in frequency to fix the permittivity, and that vibration is taken as real and very soft.", "Aligned by the mean electrostatic potential, HSE06's valence-band top lies 0.70 eV below r²SCAN's, and its conduction-band bottom 0.36 eV above r²SCAN's, whose gap is 4.07 eV with the supercell's settings. The 4f electrons of Nd are held in the core, so any band edge, level or trapping that they would bring is left out. Unless it is said below, a deep level stays put while those edges move, so its depth changes by that edge's shift.", "The remaining notes are on the crystal's structure and ground state.", "Nd is calculated as trivalent, with its 4f electrons held in the core, so their moment and levels are left out. Its PAW file is pslibrary's, regenerated with an added f projector that was set by agreement with VASP.", "The gap in r²SCAN is usually too narrow, but the 4f levels that are left out, above all Pr's and Tb's, can really lie inside a wide gap, and make the real one narrower still."], "caution": "Some of these results are doubtful; see the notes after them.", "values": {"host_band_gap_eV": 5.13, "stable_charges": [1, 0, -1], "transition_levels": [{"charges": "+1/0", "above_valence_band_eV": 3.93, "below_conduction_band_eV": 1.2}, {"charges": "0/-1", "above_valence_band_eV": 4.48, "below_conduction_band_eV": 0.65}], "formation_energy_with_fermi_level_at_valence_band_top_eV": {"+1": -2.16, "0": 1.77, "-1": 6.25}, "formation_energy_with_fermi_level_in_mid_gap_eV": 0.41, "growth_for_these_energies": {"favours_the_defect": "most", "chemical_potentials_from_elements_at_0_K_eV": {"H": -0.71}, "in_equilibrium_with": ["H₂ gas at 1000 K and 1 bar"]}, "unpaired_electrons": {"+1": 0, "0": 1, "-1": 0}, "capture_of_a_carrier": {"charge_before": 0, "captures": "hole", "zero_phonon_line_eV": 3.93, "relaxation_energy_eV": 1.08, "mean_phonon_energy_meV": 85, "huang_rhys_factor": null, "classical_barrier_to_nonradiative_capture_eV": 1.88, "emission_peak_if_radiative_eV": 2.85, "emission_width_at_300_K_eV": 0.74}}, "structure": {"cell": {"a": 5.184, "b": 19.056, "c": 8.261}, "sites": [["Rb", "4c", 0, 0.2299, 0.25], ["Nd", "4c", 0, 0.9933, 0.25], ["Mo", "8d", 0.0197, 0.3995, 0.5158], ["O", "8d", 0.1034, 0.3156, 0.9748], ["O", "8d", 0.2348, 0.4091, 0.683], ["O", "8d", 0.2205, 0.4015, 0.3431], ["O", "8d", 0.2452, 0.4629, 0.0011]], "relaxed_in": "r²SCAN", "starting_structure": "a measured one from the Crystallography Open Database"}, "ground_state": {"method": "r²SCAN", "program": "our DFT code", "energy_above_hull_meV_per_atom": 0, "magnetic_order_without_4f_moments": "none"}, "notes_on_the_results": {"notes": ["At a charge of +1, it has 1 O at 1.02 Å, and one O atom has moved 0.7 Å towards it. At a charge of 0, with one unpaired electron and 82% of the atoms' spin on one Mo, it has 1 O at 0.98 Å. At a charge of −1, it has 1 Mo at 1.83 Å, 2 O at 2.22 Å and 2 Nd at 2.52 Å.", "At a charge of 0 the defect can capture a hole from the valence-band top, which frees 3.93 eV. The atoms then move, by 5.7 amu^½ Å in mass-weighted distance, and give 1.08 eV to phonons, so the emission peaks at 2.85 eV. Of that relaxation, 0.23 eV is the correction for the cell's size, mostly for the ions' polarisation beyond it. The motion and its forces are only those within the cell. By the forces that set off that motion, the phonons' mean energy is 85 meV, and so the Huang–Rhys factor is 13. That makes the band 0.71 eV wide at half its height in the cold, and 0.74 eV at 300 K. The two states' parabolas cross 1.9 eV up, which is the classical barrier to capture without light. Any error in HSE06's gap passes into these energies. Stiff modes rule the phonons' mean energy, and far softer ones the atoms' motion, so that Huang–Rhys factor can't be trusted. The hole is taken from its band's edge, though by this method it first traps itself in this crystal, by 0.89 eV, which would lower the zero-phonon line by as much. In our tests in GaN, this method's emission peaks were 0.15 to 0.9 eV too low.", "H₂ is taken as no richer than at 1000 K and 1 bar, and all else is at 0 K. Steam and hydrogen's other gaseous compounds are counted only as solids at 0 K, so in a crystal that hydrogen reduces easily the true formation energy is higher. With the Fermi level less than 2.16 eV above the valence-band top its energy is below zero, so it would form until it had pushed the Fermi level back.", "By this method, the last electron at a charge of −1 is bound hardly more deeply, if at all, than one that traps itself in the perfect crystal, which gains 0.72 eV with its self-interaction avoided. So it may belong or pass to the host, and that charge may not be stable. Only its likeliest places were calculated, so a lower one may have been missed. Only the nearest neighbours are listed, so longer bonds may be left out. In such a compound of Mo, HSE06's gap may be too wide as well as too narrow, and the levels' depths err with it. The edges' error also passes into the formation energies of charged states, and of those with a shallow or localised carrier."], "on_the_method": {"known_error": "This sort of defect wasn't checked systematically, but donors' levels deeper than 0.1 eV were 0.4 eV from measured ones on average, and anion vacancies' 0.6 eV; formation energies were 0.5 eV off for Schottky and Frenkel pairs, nearly all in halides, and a like calculation of neutral oxygen vacancies was 0.8 eV off."}}, "run_times": {"this_property": ["Our DFT code, r²SCAN single point (48 atoms, 12 k-points): 31 s on 4 vCPUs (AMD EPYC).", "Our DFT code, HSE06 single point with band energies (48 atoms, 8 k-points, bands at 1 k-point): 2.8 min on 32 vCPUs (AMD EPYC).", "Our DFT code, r²SCAN single point with band energies (48 atoms, 24 k-points, bands at 4 k-points): 17 s on 16 vCPUs (AMD EPYC).", "Our DFT code, r²SCAN DFPT Γ-point phonons, permittivity and Born charges with their ground state (48 atoms, 12 k-points): 29 min on 16 vCPUs (AMD EPYC).", "pydefect, finite-size charge corrections, 13 runs: 2 to 3 s each on 4 vCPUs, summing to 34 s.", "Its runs, timed or not, include those on the perfect crystal, and any on an element, but not those behind its hull of competing phases."]}}